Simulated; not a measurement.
{"formula": "Sn2TeSe", "space_group": "Pmc2_1", "property": "effective masses", "method": {"name": "r²SCAN+rVV10 without spin–orbit coupling or phonons, as the bare bands' conductivity masses, averaged over each edge's carriers at 300 K", "program": "The DFT code and BoltzTraP2 26.3.1", "known_error": "In our tests against HSE06 with spin–orbit coupling, r²SCAN's mean masses were 8% off for the electrons of 12 semiconductors and 13% off for the holes of nine, which were mostly too light."}, "notes": ["The layers lie in the ab plane.", "A carrier's mass is the harmonic mean over directions.", "The distance to the next band is the least at one k-point, among the states within 0.1 eV of the edge.", "Spin–orbit coupling on its heavy atoms can change the masses markedly.", "Coordinates of k are in the reciprocal axes of the conventional cell.", "The remaining notes are on the crystal's structure and ground state.", "Without spin–orbit coupling, a narrow gap in r²SCAN+rVV10 of a compound of Sb, Te, Hg or Tl can be too wide as well as too narrow."], "caution": "Some of these results are doubtful; see the notes after them.", "values": {"electron_mass_mₑ": 0.2, "electron_masses_by_direction_mₑ": {"along c": 0.087, "along b": 0.47, "along a": 0.58}, "electron_mass_within_layers_mₑ": 0.52, "electron_density_of_states_mass_mₑ": 0.88, "effective_density_of_conduction_states_at_300_K_per_cm3": 2.1e+19, "conduction_bottom_at": "Γ", "distance_to_the_next_conduction_band_eV": 0.24, "hole_mass_mₑ": 0.33, "hole_masses_by_direction_mₑ": {"along a": 0.15, "along b": 0.62, "along c": 1.0}, "hole_mass_within_layers_mₑ": 0.25, "hole_density_of_states_mass_mₑ": 0.57, "effective_density_of_valence_states_at_300_K_per_cm3": 1.1e+19, "valence_top_at": "zone-boundary point k = (0, 0.5, 0)", "distance_to_the_next_valence_band_eV": 0.2}, "structure": {"cell": {"a": 4.263, "b": 4.725, "c": 11.865}, "sites": [["Sn", "2a", 0, 0.1106, 0], ["Sn", "2b", 0.5, 0.3228, 0.2365], ["Te", "2a", 0, 0.2458, 0.7535], ["Se", "2b", 0.5, 0.2617, 0.4652]], "relaxed_in": "r²SCAN+rVV10", "starting_structure": "a calculated one from the Open Quantum Materials Database"}, "ground_state": {"method": "r²SCAN+rVV10", "program": "dft", "energy_above_hull_meV_per_atom": 21, "magnetic_order": "none"}, "notes_on_the_results": {"notes": ["HSE06 puts the conduction bottom near k = (0.48, 0.12, 0), so the electrons' masses may differ from these.", "With spin–orbit coupling the conduction bottom is at a point near k = (0.5, 0.12, 0), so the electrons' masses may differ from these."]}, "run_times": {"this_property": ["r²SCAN+rVV10 single point with band energies, 2 runs (8 atoms, 100 k-points): 14 s (bands at 2 k-points) and 30 s (bands at 54 k-points) on 4 vCPUs (AMD EPYC).", "r²SCAN+rVV10 single point with band energies, 5 runs (8 atoms, 100 k-points): from 9 s (bands at 258 k-points) to 22 s (bands at 320 k-points) on 16 vCPUs (AMD EPYC), summing to 78 s.", "BoltzTraP2, band interpolation and Boltzmann transport (8 atoms, 4 bands, 780 irreducible k-points): 22 s on 4 vCPUs (AMD EPYC).", "Together these used 25 vCPU-minutes."]}}